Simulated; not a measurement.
{"formula": "Ti2Ni3Rh3", "space_group": "Pmmm", "property": "relaxed structure and formation energy", "method": {"name": "r²SCAN", "program": "dft", "known_error": "On magnetic metals in our tests, it missed measured formation enthalpies by 0.08 eV per atom and volumes by 2% on average. Its competing phases and elements may have used any of our builds. Put on one zero, their energies agreed within 0.13 meV per atom in nine of ten, but about one magnetic run in fifty ended in another state."}, "notes": ["A learned potential took the relaxation's first steps, and DFT finished it. No distortion of lower symmetry was looked for, except any that an order of spins or orbitals brings, so the crystal may be unstable against one.", "The hull is built from a list of measured and predicted phases of these elements, in the same method. Most of those were relaxed by a learned potential and then loosely by DFT, which in a few left the potential's cell as it was.", "In our tests the cohesive energies of 22 transition metals missed by 0.4 eV per atom on average, and a compound carries its elements' errors in proportion.", "The states at the Fermi level are averaged over about 0.1 eV.", "A label such as Ni1 counts that element's sites, in the structure's order.", "The formation energy is relative to ω-Ti (lower in r²SCAN than its usual form), ferromagnetic fcc Ni and fcc Rh.", "Our list of phases has no other structure of this formula, so none was compared.", "r²SCAN can give a metal moments that are too large, or that the real one lacks, and can choose the wrong order."], "values": {"formation_energy_eV_per_atom": -0.58, "energy_above_hull_meV_per_atom": 5, "cohesive_energy_eV_per_atom": 5.54, "band_gap_eV": 0.0, "states_at_fermi_level_per_eV_per_atom": 0.46, "unenhanced_sommerfeld_coefficient_mJ_per_K2_per_mol_of_atoms": 1.09, "density_g_per_cm3": 9.41, "volume_Å3_per_atom": 12.8, "magnetic_order": "ferromagnetic", "kind_of_order_is_decided_in_this_method": true, "net_moment_μB_per_formula_unit": 1.82, "dimensions_of_bonding": 3, "is_polar": false, "nearest_neighbours_Å": {"Ni–Ni": 2.57, "Ni–Rh": 2.59, "Ti–Rh": 2.59}, "neighbours": {"Ti": "6 Rh (2 at 2.59, 2 at 2.60 and 2 at 2.63 Å) and 6 Ni (2 at 2.61 and 4 at 2.67 Å) [cuboctahedron]", "Ni1": "4 Ni at 2.57 Å, 4 Ti at 2.61 Å and 4 Rh at 2.67 Å [cuboctahedron]", "Ni2": "2 Ni at 2.57 Å, 6 Rh (2 at 2.59, 2 at 2.62 and 2 at 2.65 Å) and 4 Ti at 2.67 Å [cuboctahedron]", "Rh1": "4 Ti at 2.59 Å and 8 Ni (4 at 2.59 and 4 at 2.67 Å) [cuboctahedron]", "Rh2": "4 Ti at 2.60 Å, 4 Ni at 2.65 Å and 4 Rh at 2.67 Å [cuboctahedron]", "Rh3": "4 Ni at 2.62 Å, 4 Ti at 2.63 Å and 4 Rh at 2.67 Å [cuboctahedron]"}, "shortest_distances_of_other_pairs_Å": {"Ti–Ti": 3.58}, "lowest_mixture_of_other_formulas": [{"formula": "TiNi2Rh", "space_group": "P4/mmm", "share_of_atoms": 0.75, "formation_energy_eV_per_atom": -0.556, "structure_is_from": "Alexandria"}, {"formula": "TiRh3", "space_group": "Pm-3m", "share_of_atoms": 0.25, "formation_energy_eV_per_atom": -0.671, "structure_is_from": "the Materials Project"}], "energy_above_that_mixture_meV_per_atom": 5}, "structure": {"cell": {"a": 3.736, "b": 3.808, "c": 7.198}, "sites": [["Ti", "2q", 0, 0, 0.2489], ["Ni", "1e", 0, 0.5, 0], ["Ni", "2t", 0.5, 0.5, 0.2444], ["Rh", "1b", 0.5, 0, 0], ["Rh", "1d", 0.5, 0, 0.5], ["Rh", "1g", 0, 0.5, 0.5]], "relaxed_in": "r²SCAN", "before_relaxation": {"source": "a calculated one from the Alexandria database", "space_group": "Pmmm", "cell": {"a": 3.77, "b": 3.82, "c": 7.307}, "sites": [["Ti", "2q", 0, 0, 0.2474], ["Ni", "1e", 0, 0.5, 0], ["Ni", "2t", 0.5, 0.5, 0.2453], ["Rh", "1b", 0.5, 0, 0], ["Rh", "1d", 0.5, 0, 0.5], ["Rh", "1g", 0, 0.5, 0.5]]}}, "notes_on_the_results": {"notes": ["The relaxed crystal is itself among the listed phases, one from Alexandria."]}, "run_times": {"relaxation_and_ground_state": ["The learned potential PET-OMat, first guess at the structure, which DFT may not use (8 atoms): 12 s on 4 vCPUs (AMD EPYC).", "r²SCAN single point, 14 runs (8 atoms): from 11 s (450 k-points, light settings) to 26 s (450 k-points, spin-polarised, light settings) on 4 vCPUs (AMD EPYC), summing to 4.7 min.", "r²SCAN single point (8 atoms, 810 k-points, spin-polarised): 16 s on 16 vCPUs (AMD EPYC).", "r²SCAN relaxation, 2 runs (8 atoms, 392 k-points, 5 steps): 9 s and 16 s (spin-polarised) on 16 vCPUs (AMD EPYC).", "r²SCAN single point with band energies (8 atoms, 810 k-points, bands at 366 k-points, spin-polarised): 24 s on 16 vCPUs (AMD EPYC).", "Together these used 37 vCPU-minutes."]}}